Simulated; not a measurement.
{"formula": "NaBC6H3F5", "space_group": "P2_1", "property": "surface energy and band edges", "of": {"face": "(1 0 0)", "termination": "F, with F (out of BHF) at 0.73 Å, half a plane of C at 0.94 Å, F (out of CF) at 1.16 Å, C at 1.35 Å, C at 1.53 Å, H at 1.83 Å, C (out of CF) at 2.30 Å, half a plane of C at 2.51 Å, BH (out of BHF) at 2.69 Å, C at 2.86 Å, NaF at 3.09 Å and HF at 3.81 Å beneath it as cut"}, "method": {"name": "r²SCAN+rVV10 on a slab", "program": "dft"}, "notes": ["The cut isn't flat, but goes round some atoms.", "The cut breaks 5.2 Na–H (2.35 to 2.40 Å) and 2.6 Na–F (2.31 Å) bonds per nm², for the two new faces together.", "The slab is bare and stoichiometric. A learned potential (PET-OMat) chose its cut and starting positions, from which r²SCAN+rVV10 relaxed it.", "The remaining notes are on the crystal's structure and ground state.", "The gap in r²SCAN+rVV10 is typically 20 to 30% too narrow, by our tests."], "caution": "Some of these results are doubtful; see the notes after them.", "structure": {"cell": {"a": 4.5, "b": 6.14, "c": 12.531, "beta": 89.49}, "sites": [["Na", "2a", 0.2062, 0, 0.4115], ["B", "2a", 0.2924, 0.2337, 0.5954], ["C", "2a", 0.2518, 0.8872, 0.7214], ["C", "2a", 0.3204, 0.5354, 0.1425], ["C", "2a", 0.3299, 0.7601, 0.8084], ["C", "2a", 0.3765, 0.088, 0.6976], ["C", "2a", 0.4109, 0.6548, 0.23], ["C", "2a", 0.451, 0.3344, 0.1234], ["H", "2a", 0.0505, 0.1804, 0.5605], ["H", "2a", 0.2872, 0.4265, 0.6193], ["H", "2a", 0.4818, 0.212, 0.5246], ["F", "2a", 0.0331, 0.8066, 0.6577], ["F", "2a", 0.1119, 0.6101, 0.0774], ["F", "2a", 0.1947, 0.5712, 0.8284], ["F", "2a", 0.2746, 0.8501, 0.2444], ["F", "2a", 0.3685, 0.2152, 0.0404]], "relaxed_in": "r²SCAN+rVV10", "starting_structure": "a measured one from the Crystallography Open Database", "slab": {"atoms": 96, "thickness_A": 13.5, "surface_cell": {"a": 6.14, "b": 12.53, "gamma": 90.0}}}, "values": {"surface_energy_J_per_m2": null, "ionisation_energy_eV": null, "electron_affinity_eV": null}, "ground_state": {"method": "r²SCAN+rVV10", "program": "dft", "energy_above_hull_meV_per_atom": 727, "magnetic_order": "none"}, "notes_on_the_results": {"notes": ["More than 3.5 Å below the face, neighbouring atoms move 0.7 Å against each other as the slab relaxes, so it may no longer be a piece of this crystal. So its figures are unreliable, and none is given as a value.", "The remaining notes are on the crystal's structure and ground state.", "Its volume ends 8% smaller than in the measured structure from which it began. The calculation leaves out thermal and zero-point expansion."], "on_the_method": {"known_error": "None applies, since it gives no value."}}, "run_times": {"this_property": ["The learned potential PET-OMat, first guess at the structure, which DFT may not use (32 atoms): 20 s on 4 vCPUs (AMD EPYC).", "The learned potential PET-OMat, screening and relaxations of candidate slabs, 4 runs: from 3.3 min (at most 128 atoms, 1 face) to 24 min (at most 128 atoms, 12 faces) on 16 vCPUs, summing to 37 min.", "r²SCAN+rVV10 relaxation in a fixed cell, 7 runs (cell with vacuum): from 17 s (32 atoms, 12 k-points, 7 steps) to 2.2 min (160 atoms, 6 k-points, 8 steps) on 16 vCPUs (AMD EPYC), summing to 8.2 min.", "r²SCAN+rVV10 single point, 12 runs: from 6 s (32 atoms, 40 k-points) to 65 s (160 atoms, 8 k-points, cell with vacuum) on 16 vCPUs, summing to 4.5 min.", "r²SCAN+rVV10 single point (32 atoms, 6 k-points, cell with vacuum): 22 s on 4 vCPUs (Intel Xeon).", "r²SCAN+rVV10 single point with band energies, 4 runs: from 9 s (32 atoms, 30 k-points, bands at 1 k-point) to 2.0 min (160 atoms, 8 k-points, bands at 14 k-points, cell with vacuum) on 16 vCPUs (AMD EPYC), summing to 4.2 min.", "r²SCAN+rVV10 single point with band energies (32 atoms, 18 k-points, bands at 1 k-point): 22 s on 4 vCPUs (Intel Xeon).", "HSE06 single point with band energies (32 atoms, 18 k-points, bands at 2 k-points): 29 s on 16 vCPUs (AMD EPYC).", "HSE06 single point, 3 runs (cell with vacuum): from 20 s (32 atoms, 6 k-points) to 36 s (96 atoms, 2 k-points) on 16 vCPUs (AMD EPYC), summing to 88 s.", "Together these used 15 vCPU-hours.", "These runs were for 4 cuts of its faces together."]}}